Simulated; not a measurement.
{"formula": "NbFeSi", "space_group": "Pnma", "property": "orbital make-up of the electronic states", "method": {"name": "r²SCAN, with Löwdin's projections of the states", "program": "our DFT code", "known_error": "In our tests on 61 crystals, our DFT code and VASP agreed within 0.05 eV on a centre and 1 point on a share nine times in ten, but another choice of orbitals often changes a share by 10 to 60% of itself, and typically moves a centre by 0.1 eV, or by 0.3 for an early metal's d and 0.7 for a metal's p."}, "notes": ["Our DFT code projects the states on free atoms' orbitals, made orthogonal by Löwdin's method, and our own script averages over energy, so counts and shares are approximate.", "A shell's centre is the mean energy of the middle 80% of its filled states, over all its element's atoms, and its marks are the means around their 10% and 90% points. Its count includes its share of the bonds, so a formally empty shell has one too.", "Energies are from the Fermi level, and states are counted down to −12 eV, or −17 for Nb 4d and Si 3p. A shell may have gaps between its marks, so its centre is a mean and needn't be a level. Weight in a distant band can pull a mark far out, and the centre too.", "Densities of states are of both spins, and are converged to about 5%, except beside narrow peaks and in dips. Those at the Fermi level are averaged over about 0.1 eV, so beside a steep edge they take in its tail.", "The rest of the states lies in shells that aren't named, such as most elements' outer s, or in no orbital, as between the atoms. Most metals' empty p shells aren't projected on, so their neighbours' counts and shares take in part of that weight.", "The remaining notes are on the crystal's structure and ground state.", "r²SCAN can give a metal moments that are too large, or that the real one lacks, and can choose the wrong order."], "caution": "The crystal's structure or ground state is in some doubt; see the notes after the results.", "values": {"filled_shells": {"Nb 4d": {"electrons_per_atom": 4.5, "centre_eV": -2.75, "lower_mark_eV": -6.5, "upper_mark_eV": -0.7}, "Fe 3d": {"electrons_per_atom": 6.8, "centre_eV": -2.81, "lower_mark_eV": -4.7, "upper_mark_eV": -0.9}, "Si 3p": {"electrons_per_atom": 3.0, "centre_eV": -3.96, "lower_mark_eV": -6.0, "upper_mark_eV": -1.7}}, "states_at_the_fermi_level_per_eV_per_atom": 0.59, "mean_states_per_eV_per_atom_in_ranges_from_the_fermi_level": {"−1.5 to 0 eV": 0.63, "−0.3 to 0 eV": 0.51, "0 to 0.3 eV": 0.51, "0 to 1.5 eV": 0.74}, "shares_at_the_fermi_level_percent": {"Fe 3d": 46, "Nb 4d": 42, "Si 3p": 7, "the rest": 5}, "states_at_the_fermi_level_per_eV_per_atom_of_its_element": {"Nb 4d": 0.74, "Fe 3d": 0.82, "Si 3p": 0.12}}, "structure": {"cell": {"a": 6.33, "b": 3.517, "c": 7.475}, "sites": [["Nb", "4c", 0.0342, 0.25, 0.1677], ["Fe", "4c", 0.1355, 0.25, 0.5623], ["Si", "4c", 0.2654, 0.25, 0.8683]], "relaxed_in": "r²SCAN", "starting_structure": "a calculated one from the Materials Project"}, "ground_state": {"method": "r²SCAN", "program": "our DFT code", "energy_above_hull_meV_per_atom": 0, "magnetic_order": "antiferromagnetic"}, "notes_on_the_results": {"notes": ["Within 1.5 eV of the Fermi level the density of states, per eV and atom and averaged over about 0.1 eV, is highest (1.00) at +1.30 eV. Within 1.5 eV of the Fermi level it is lowest (0.44) at −0.40 eV.", "The remaining notes are on the crystal's structure and ground state.", "Learned potentials relaxed some other structures of this formula and put them higher, and DFT didn't calculate them, so one may still be lower."]}, "run_times": {"this_property": ["Our DFT code, r²SCAN single point with density of states (12 atoms, 300 k-points, 1,881-point k-mesh for the density of states, spin-polarised): 97 s on 16 vCPUs (AMD EPYC)."]}}